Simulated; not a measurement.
{"step": "AlCpCl* → AlCl* + (Cp)*", "abbreviations": {"Cp": "cyclopentadienyl, C5H5"}, "face": "θ-CuAl₂(101)", "about": "Part of a network of reactions for the thermal atomic layer deposition of CuAl2 on itself. The slab was cut from the crystal at rev-vdW-DF2's lattice (a = 6.044, c = 4.870 Å), and is 6.3 Å thick, with its lowest 42% of atoms held and Al and Cu outermost. In rev-vdW-DF2 its surface energy is 20% above that of the lowest face that was tried, (001), at chemical potentials midway between those of the film's equilibria with its two neighbouring solids. In rev-vdW-DF2's tests of this slab with Cl, CO and an adatom, a finer k-mesh than the energies' moved an energy of adsorption by up to 0.03 eV (2.5%), a wider cell (where the site was the same) by 0.01 eV (1.1%), and more held layers by 0.11 eV (10.4%), where the percentages are of those energies' mean size. By rev-vdW-DF2's static energies this ending would take up more Al even at the film's Al-poor limit, so a lone fragment here binds to a face that would probably be partly covered. The film is taken to be this form of the crystal, though it may grow in another, or be amorphous.", "method": "Plane-wave PAW DFT in our DFT code. rev-vdW-DF2 made the structures and vibrations, from starts that learned potentials proposed, and r²SCAN+rVV10, optB88-vdW and RPBE are single points on those structures. optB88-vdW is close kin to rev-vdW-DF2, so their agreement shows little, and RPBE has no dispersion, so it binds large fragments too weakly. A star marks what is adsorbed. Each fragment is alone in its cell on a clean face, where a film that grows is crowded and rough. Energies are electronic, with no zero-point energy unless they say so. The slab is Al48Cu24, with its lowest 30 atoms held, in a cell of 1.41 nm² by 25 Å, with a dipole correction. Its k-mesh is 2×2 shifted for structures and 3×3 shifted for energies, which are extrapolated from a Gaussian smearing of 0.2 eV. Each energy had a search for lower electronic states. rev-vdW-DF2's also tested for a magnet, and the other methods have spin only where it found one. Wavenumbers are with the slab held still, so by the reduced mass the stretch of a bond to one of its atoms is too low, by up to about half where that atom is much the lighter. Reactants and products are each at their lowest found, and apart, from runs that aren't among those timed here. Atoms count as bonded within 1.22 times the sum of their covalent radii plus 0.1 Å, and hollows of different stacking aren't told apart.", "search": "The learned potential PET-MAD began 32 scans, and refined the lowest, which it also tried at 24 other places. Another learned potential climbed from 32 copies of the lowest tops. DFT tried 3 of the lowest paths, and a lower one may exist. Moves between sites and conformers are taken to be faster than the step. One calculator jumped between all these structures, which is the likely cause of any warning on its trajectory's energy.", "known_errors": ["Against 15 barriers of small molecules on Ru, Rh, Ir and NiAl, derived from measurements (three are those of functionals that match molecular beams, one of them RPBE), the mean absolute error was 0.41 eV (46% of the mean size) in rev-vdW-DF2, 0.50 (55%) in r²SCAN+rVV10, 0.35 (39%) in optB88-vdW and 0.16 (18%) in RPBE. On average rev-vdW-DF2 put the 7 from the gas 0.56 eV (77%) too low, the 5 splittings on the surface 0.29 eV (31%) too low and the 3 recombinations 0.28 eV (22%) too high. In rev-vdW-DF2, 29 differences between them of over 0.2 eV (0.87 on average) were 58% off, and 86% had the right sign. So rev-vdW-DF2 missed our pass mark (0.2 eV and 25%, with differences under 50% off and 85% right in sign). RPBE met it. Trends between faces are barely tested. No measured case had a halogen, a precursor or a large ligand, or was on Mo or a silicide.", "In all 26 whole reactions that were checked against tabulated enthalpies (of metal halides, carbonyls and RuO₄), all four methods put the way from the gaseous precursor to the film too far uphill, by a mean 1.6 to 1.9 eV a molecule (47% to 57% of the mean size). Their spread doesn't show this error, and how it's shared among the steps is unknown.", "A random 162 steps were searched again on PET-MAD alone, about three times as hard and from another seed. In rev-vdW-DF2 its top was over 0.1 eV lower (about 14% of a typical barrier) in 24, and that much higher in 11. Only 10 of the lower ones were converged saddles that lead to the products, and those were at most 0.5 eV lower.", "As a test of the program alone, VASP made r²SCAN+rVV10 single points on the same structures for 1099 steps of smaller fragments without spin. Its barriers differed from our DFT code's by a mean 0.004 eV (0.6% of their mean size), and by at most 0.03."], "outcome": "The top is a saddle that was converged on DFT's forces, with a negative curvature along its mode. DFT relaxations from its two sides gave the structures before and after it. Those could stop at 0.05 eV/Å, so either may be a shelf and no true minimum.", "top_above_the_reactants_eV": {"rev-vdW-DF2": 0.36, "r²SCAN+rVV10": 0.38, "optB88-vdW": 0.39, "RPBE": 0.4, "range": "0.04 eV, 10% of their mean size (0.03 eV without RPBE)"}, "reaction_energy_eV": {"rev-vdW-DF2": 0.1, "r²SCAN+rVV10": -0.04, "optB88-vdW": 0.18, "RPBE": 0.15, "range": "0.22 eV, 187% of their mean size (0.22 eV without RPBE)", "signs": "differ"}, "rates": {"about": "By transition-state theory, at kT/h over the highest in free energy of the top and the two sides, with no tunnelling, diffusion or count of equivalent paths. Where two fragments meet, a constant is per site, and is to be multiplied by both coverages. The adsorbate's atoms vibrate harmonically on a rigid slab, with imaginary modes and those under 50 cm⁻¹ raised to that, which understates the entropy of what is loosely bound.", "°C": [200, 300, 400], "forward": {"rev-vdW-DF2_zero_point_change_to_the_top_eV": -0.03, "rev-vdW-DF2_prefactor_over_the_top_at_300_°C_per_s": "2.1e+12", "log10_rate_constant_per_s": {"rev-vdW-DF2": [8.8, 9.4, 9.9], "r²SCAN+rVV10": [8.6, 9.3, 9.7], "optB88-vdW": [8.4, 9.1, 9.6], "RPBE": [8.4, 9.1, 9.6], "range": [0.4, 0.3, 0.3], "range_without_RPBE": [0.4, 0.3, 0.3]}}, "backward": {"rev-vdW-DF2_zero_point_change_to_the_top_eV": -0.01, "rev-vdW-DF2_prefactor_over_the_top_at_300_°C_per_s": "2.3e+12", "log10_rate_constant_per_s": {"rev-vdW-DF2": [9.7, 10.2, 10.5], "r²SCAN+rVV10": [8.0, 8.8, 9.3], "optB88-vdW": [10.2, 10.6, 10.9], "RPBE": [9.9, 10.3, 10.6], "range": [2.2, 1.8, 1.6], "range_without_RPBE": [2.2, 1.8, 1.6]}}}, "in_rev-vdW-DF2": {"apart": {"AlCpCl*": "Al to 1 Al and 1 Cu; Cl to 1 Al", "AlCl*": "Al to 5 Al and 1 Cu", "(Cp)*": "C to 1 Al; C to 1 Cu"}, "along_the_path": {"before": {"eV_against_the_top_on_the_structures_mesh": -0.03, "parting_Al1–C8_Å": 2.25, "bonded": "Al to 3 Al and 1 Cu; C to 1 Al"}, "top": {"eV_against_the_top_on_the_structures_mesh": 0.0, "parting_Al1–C8_Å": 2.67, "bonded": "Al to 3 Al and 1 Cu; C to 1 Al"}, "after": {"eV_against_the_top_on_the_structures_mesh": -0.16, "parting_Al1–C8_Å": 3.84, "bonded": "Al to 5 Al and 1 Cu; C to 1 Al (×2)"}}, "at_the_top": {"bonds_to_the_slab_Å": {"Al1–Cu(s)": [2.46], "Al1–Al(s)": [2.8, 2.91, 2.99], "C2–Al(s)": [2.16]}, "own_bonds_Å": {"C2–C4": 1.45, "C4–C6": 1.39, "C6–C8": 1.44, "C2–C10": 1.44, "C8–C10": 1.4, "Al1–Cl12": 2.17}, "bader_charge_e": -0.28, "bader_charges_e": {"Al1": 1.19, "C2": -0.47, "C4": -0.08, "C6": -0.07, "C8": -0.18, "C10": -0.09, "Cl12": -0.82}, "work_function_eV": {"clean": 4.6, "with_it": 4.71}, "d_band_centre_of_the_bonded_atoms_when_clean_eV": -3.3, "largest_move_of_a_slab_atom_Å": 0.49, "wavenumbers_cm-1": "60i 47 54 57 87 99 125 147 153 176 260 454 579 591 712 746 761 811 817 852 883 974 988 1035 1053 1099 1230 1306 1355 1390 1448 3042 3093 3120 3121 3140", "structure_Å": "Al1 0.00 0.00 1.34; C2 3.69 -1.94 2.09; H3 4.59 -2.56 2.06; C4 3.66 -0.59 2.62; H5 4.51 0.09 2.64; C6 2.38 -0.33 3.09; H7 2.05 0.59 3.54; C8 1.57 -1.51 2.89; H9 0.58 -1.67 3.30; C10 2.37 -2.50 2.30; H11 2.09 -3.53 2.10; Cl12 -0.85 0.91 3.11; Al(s) 0.84 -2.01 -0.71; Cu(s) 1.79 0.35 -0.32; Al(s) 0.55 2.50 -0.05; Al(s) -2.17 -1.15 0.01; Al(s) 3.45 -1.43 0.01"}}, "run_times": ["a search for a fragment's poses with the learned potential PET-MAD (84 atoms): 805 s on 16 vCPUs (AMD EPYC).", "a search for a step's saddles with the learned potential PET-MAD (84 atoms): 1,314 s on 16 vCPUs (Intel Xeon).", "rev-vdW-DF2 search for a saddle and its ends in our DFT code, with the learned potential PET-MAD choosing the steps (84 atoms): 562 s on 16 vCPUs (AMD EPYC).", "rev-vdW-DF2 relaxation of a slab in our DFT code (72 atoms): 53 s on 16 vCPUs (Intel Xeon).", "rev-vdW-DF2 single point on a slab in our DFT code, with a search for lower electronic states, 3 runs (72 to 84 atoms): 18 to 295 s each on 16 vCPUs (AMD EPYC, Intel Xeon).", "r²SCAN+rVV10 single point on a slab in our DFT code, with a search for lower electronic states, 2 runs (72 to 84 atoms): 220 to 322 s each on 16 vCPUs (AMD EPYC, Intel Xeon).", "optB88-vdW single point on a slab in our DFT code, with a search for lower electronic states, 2 runs (72 to 84 atoms): 32 to 79 s each on 16 vCPUs (Intel Xeon).", "RPBE single point on a slab in our DFT code, with a search for lower electronic states, 2 runs (72 to 84 atoms): 27 to 45 s each on 16 vCPUs (AMD EPYC, Intel Xeon).", "searches for saddles and their ends with a learned potential, and not DFT (84 atoms): 30 s on one shared H100.", "rev-vdW-DF2 force constants of an adsorbate by finite differences in our DFT code, 2 runs (84 atoms): 758 to 864 s each on 16 vCPUs (Intel Xeon)."]}